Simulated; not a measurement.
{"formula": "C2H5IN6PbS", "space_group": "P2_1/c", "property": "orbital make-up of the electronic states", "method": {"name": "r²SCAN+rVV10, with Löwdin's projections of the states", "program": "our DFT code", "known_error": "In our tests on 61 crystals, our DFT code and VASP agreed within 0.05 eV on a centre and 1 point on a share nine times in ten, but another choice of orbitals often changes a share by 10 to 60% of itself, and typically moves a centre by 0.1 eV, or by 0.3 for an early metal's d and 0.7 for a metal's p."}, "notes": ["Our DFT code projects the states on free atoms' orbitals, made orthogonal by Löwdin's method, and our own script averages over energy, so counts and shares are approximate.", "A shell's centre is the mean energy of the middle 80% of its filled states, over all its element's atoms, and its marks are the means around their 10% and 90% points. Its count includes its share of the bonds, so a formally empty shell has one too.", "Energies are from the valence-band top, and states are counted down to −12 eV, or −17 for Pb 6s. A shell may have gaps between its marks, so its centre is a mean and needn't be a level. Weight in a distant band can pull a mark far out, and the centre too.", "The shares of the highest filled and the lowest empty state are means over any states that are degenerate with them. Those within 0.3 eV can differ, since a flatter band nearby can outweigh that state.", "The rest of the states lies in shells that aren't named, such as most elements' outer s, or in no orbital, as between the atoms.", "These states are calculated without spin–orbit coupling, which would split I 5p and Pb 6p.", "The remaining notes are on the crystal's structure and ground state.", "Without spin–orbit coupling, the gap in r²SCAN+rVV10 of a halide of Tl or Pb is typically about 10% too narrow.", "With spin–orbit coupling a gap in r²SCAN+rVV10 is usually too narrow, so it needn't be nearer the real one than the gap without."], "caution": "Some of these results are doubtful; see the notes after them.", "structure": {"cell": {"a": 10.174, "b": 11.597, "c": 7.673, "beta": 106.68}, "sites": [["Pb", "4e", 0.1493, 0.159, 0.4263], ["C", "4e", 0.1056, 0.7373, 0.9229], ["C", "4e", 0.2493, 0.6076, 0.8789], ["N", "4e", 0.0604, 0.6343, 0.9523], ["N", "4e", 0.1522, 0.5523, 0.9271], ["N", "4e", 0.2257, 0.7223, 0.8753], ["N", "4e", 0.3054, 0.6959, 0.3191], ["N", "4e", 0.3544, 0.0589, 0.3151], ["N", "4e", 0.3639, 0.5611, 0.8506], ["H", "4e", 0.3386, 0.0734, 0.1789], ["H", "4e", 0.2433, 0.6268, 0.2719], ["H", "4e", 0.3812, 0.6681, 0.4304], ["H", "4e", 0.4457, 0.0951, 0.3837], ["H", "4e", 0.412, 0.6094, 0.7756], ["S", "4e", 0.032, 0.6315, 0.436], ["I", "4e", 0.3623, 0.1225, 0.8366]], "relaxed_in": "r²SCAN+rVV10", "starting_structure": "a measured one from the Crystallography Open Database"}, "values": {"filled_shells": {"Pb 6s": {"electrons_per_atom": 1.9, "centre_eV": -6.41, "lower_mark_eV": -8.7, "upper_mark_eV": -1.0}, "Pb 6p": {"electrons_per_atom": 1.3, "centre_eV": -3.3, "lower_mark_eV": -7.7, "upper_mark_eV": -1.3}, "C 2p": {"electrons_per_atom": 2.0, "centre_eV": -6.52, "lower_mark_eV": -11.1, "upper_mark_eV": -2.1}, "N 2p": {"electrons_per_atom": 3.6, "centre_eV": -5.96, "lower_mark_eV": -10.5, "upper_mark_eV": -1.6}, "H 1s": {"electrons_per_atom": 0.5, "centre_eV": -8.05, "lower_mark_eV": -10.8, "upper_mark_eV": -3.0}, "S 3p": {"electrons_per_atom": 4.3, "centre_eV": -2.17, "lower_mark_eV": -5.7, "upper_mark_eV": -0.3}, "I 5p": {"electrons_per_atom": 5.5, "centre_eV": -1.4, "lower_mark_eV": -2.5, "upper_mark_eV": -0.7}}, "shares_within_0.3_eV_of_the_valence_band_top_percent": {"S 3p": 38, "N 2p": 27, "I 5p": 18, "Pb 6s": 7, "C 2p": 5, "Pb 6p": 2, "H 1s": 1, "the rest": 2}, "shares_within_0.3_eV_of_the_conduction_band_bottom_percent": {"Pb 6p": 46, "C 2p": 15, "N 2p": 14, "S 3p": 5, "I 5p": 5, "H 1s": 3, "the rest": 12}, "shares_of_the_highest_filled_state_percent": {"S 3p": 34, "I 5p": 28, "N 2p": 20, "Pb 6s": 10, "C 2p": 3, "Pb 6p": 1, "H 1s": 1, "the rest": 3}, "shares_of_the_lowest_empty_state_percent": {"Pb 6p": 47, "C 2p": 16, "N 2p": 15, "I 5p": 6, "S 3p": 4, "H 1s": 2, "the rest": 10}}, "ground_state": {"method": "r²SCAN+rVV10", "program": "our DFT code", "energy_above_hull_meV_per_atom": 256, "magnetic_order": "none"}, "notes_on_the_results": {"notes": ["What a shell has below the lowest energy that is counted, as in the 2s bands of N, O and F, is left out, so its count can be short. That limit may run through a band here, so the marks and centres of C 2p, N 2p and H 1s may depend on it.", "The remaining notes are on the crystal's structure and ground state.", "The ground state's band edges weren't searched for again with spin–orbit coupling, so its gap with that may be too wide."]}, "run_times": {"this_property": ["Our DFT code, r²SCAN+rVV10 single point with density of states (64 atoms, 36 k-points, 240-point k-mesh for the density of states): 3.1 min on 16 vCPUs (AMD EPYC)."]}}